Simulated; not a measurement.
{"series": "The dislocations of Mo, each in its lowest form found", "what_changes": "the dislocation", "about": "These values are gathered from the members' own records, and the series may have further members that aren't given here. A pair of members is compared in the methods that have both. The methods disagree on it if two put it in opposite orders, each by more than any stated margin, and it's otherwise too close to tell if one is within that margin. Signs are counted likewise. A percentage is null where the mean size is within the margin. Agreement between methods doesn't show that they're right.", "quantities": [{"quantity": "the excess energy in that array, in eV for each Å of line", "methods_and_checks": ["Plane-wave PAW DFT, on periodic arrays of dislocations 1 to 4 nm apart. PBEsol relaxed the structures, or RPBE those of Fe, Co and Ni, and the other methods are single points. Three cores were compared with electron micrographs, within a check that failed on semiconductors. r²SCAN makes Al's Lomer core compact, as seen. In PBEsol, Ti's prismatic edge is 7% too narrow, and the partials of Al's 60° dislocation are 24% too far apart (18–36% by other fits, with 30% allowed). Energies, bond lengths and all other cores, including every bcc one, are unchecked."], "members": [{"member": "1/2⟨111⟩ screw dislocation", "PBEsol": 1.278, "r²SCAN": 1.322, "RPBE": 1.199}, {"member": "1/2⟨111⟩ 71° mixed dislocation", "PBEsol": 1.648, "r²SCAN": 1.678, "RPBE": 1.536}, {"member": "1/2⟨111⟩ edge dislocation", "PBEsol": 1.653, "r²SCAN": 1.685, "RPBE": 1.541}, {"member": "⟨100⟩ edge dislocation", "PBEsol": 2.539, "r²SCAN": 2.602, "RPBE": 2.353}], "agreement": {"margin": 0.005, "all methods": {"on_each_member's_sign": {"agree": 4, "disagree": 0}, "on_each_pair's_order": {"agree": 5, "disagree": 0, "too_close_to_tell": 1}}, "r²SCAN against PBEsol": {"on_each_member's_sign": {"agree": 4, "disagree": 0}, "on_each_pair's_order": {"agree": 5, "disagree": 0, "too_close_to_tell": 1}, "mean_difference": 0.0422, "mean_absolute_difference_as_percent_of_the_mean_size": 2.4, "mean_absolute_difference_in_changes_between_members_as_percent_of_their_mean_size": 2.9}, "RPBE against PBEsol": {"on_each_member's_sign": {"agree": 4, "disagree": 0}, "on_each_pair's_order": {"agree": 5, "disagree": 0, "too_close_to_tell": 1}, "mean_difference": -0.122, "mean_absolute_difference_as_percent_of_the_mean_size": 6.9, "mean_absolute_difference_in_changes_between_members_as_percent_of_their_mean_size": 8.5}}}]}